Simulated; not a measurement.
{"formula": "C6H10CuN2O6S", "space_group": "P-1", "property": "refractive index and optical absorption", "method": {"name": "r²SCAN+rVV10 by independent particles, moved to HSE06's gap, without excitons, local fields, phonons or spin–orbit coupling", "program": "dft", "known_error": "We have no test on magnets, and in our tests on 54 other crystals with direct gaps over 1.2 eV, it missed the refractive index measured below the gap by 3% on average."}, "notes": ["The onsets share the error of HSE06's gap. In our tests on nine magnetic oxides of copper, HSE06's gap was always wider than the measured one, by 1.4 eV on average.", "Coordinates of k are in the reciprocal axes of the conventional cell.", "The remaining notes are on the crystal's structure and ground state.", "r²SCAN binds monovalent Cu in oxides too weakly against divalent Cu and the metal, by about 0.1 eV for each Cu atom in our test against measurement. So it makes Cu₂O unstable against CuO and Cu, though the real one is stable.", "Without a U, the gap in r²SCAN+rVV10 of a compound with moments on an open d shell can be several times too narrow.", "r²SCAN+rVV10 can choose the wrong magnetic order, or give one to a crystal that really has none."], "caution": "Some of these results are doubtful; see the notes after them.", "values": {"refractive_index_at_long_wavelengths": 1.64, "electronic_permittivity": 2.69, "refractive_index_at_589_nm": 1.66, "refractive_index_at_589_nm_by_polarisation": {"at 34° from b": 1.55, "at 33° from a": 1.67, "at 28° from c": 1.76}, "birefringence_at_long_wavelengths": 0.204, "birefringence_at_589_nm": 0.213, "abbe_number": 39, "onset_of_direct_absorption_at_1_per_μm_eV": 4.05, "onset_above_band_gap_eV": 0.46, "onset_of_direct_absorption_at_10_per_μm_eV": 4.11, "direct_absorption_at_589_nm_per_μm": 0, "efficiency_of_an_ideal_solar_cell_0.5_μm_thick_by_direct_absorption_percent": 0.1}, "structure": {"cell": {"a": 6.384, "b": 7.17, "c": 12.41, "alpha": 82.41, "beta": 79.81, "gamma": 66.75}, "sites": [["N", "2i", 0.0509, 0.2713, 0.0431], ["N", "2i", 0.2038, 0.6445, 0.0851], ["H", "2i", 0.0736, 1.0157, 0.7469], ["H", "2i", 0.0842, 0.6179, 0.1458], ["H", "2i", 0.1752, 0.2989, -0.0152], ["H", "2i", 0.1865, 0.2195, 0.1912], ["H", "2i", 0.191, 0.7489, 0.7348], ["H", "2i", 0.2446, -0.0029, 0.1237], ["H", "2i", 0.2615, 0.8739, 0.4583], ["H", "2i", 0.3536, 0.6466, 0.1038], ["H", "2i", 0.4812, 0.3676, 0.7162], ["H", "2i", 0.5308, 0.1171, 0.3819], ["Cu", "2i", 0.0627, 0.4461, 0.5952], ["C", "2i", 0.115, 0.1469, 0.1437], ["C", "2i", 0.1056, 0.8682, 0.7917], ["C", "2i", 0.1383, 0.7235, 0.9892], ["C", "2i", 0.1832, 0.7597, 0.4696], ["C", "2i", 0.3486, 0.3502, 0.783], ["C", "2i", 0.3695, 0.2351, 0.4164], ["O", "2i", 0.0892, 0.7489, 0.391], ["O", "2i", 0.1612, 0.3647, 0.7558], ["O", "2i", 0.1994, 0.6543, 0.5594], ["O", "2i", 0.236, 0.3445, 0.3496], ["O", "2i", 0.3391, 0.2424, 0.519], ["O", "2i", 0.3958, 0.3189, 0.8792], ["S", "2i", 0.2949, 0.8353, 0.893]], "relaxed_in": "r²SCAN+rVV10", "starting_structure": "a measured one from the Crystallography Open Database"}, "ground_state": {"method": "r²SCAN+rVV10", "program": "dft", "energy_above_hull_meV_per_atom": 202, "magnetic_order": "antiferromagnetic"}, "notes_on_the_results": {"notes": ["Every transition is moved up by 2.15 eV, which makes the least direct gap 3.65 eV, as in HSE06. The band gap in HSE06 is 3.59 eV, and without phonons nothing is absorbed between the two.", "The transition across r²SCAN+rVV10's least direct gap, at the zone-boundary point k = (0, 0.5, 0.5), is forbidden or nearly so: its Kane energy 2|p|²/m is under 0.01 eV. No transition at that point up to 3.0 eV higher has a mean Kane energy of 1 eV.", "Direct absorption that is under 1 per μm, but can still matter in a thick piece, begins at the least direct gap of 3.65 eV.", "Some polarisation reaches 1 per μm at 4.04 eV, and at 4.21 eV all of them do, a spread of 0.17 eV. The first polarisation lies at 25° from c and the last at 15° from b, 85° apart.", "Up to 11 eV, the mean ε₂, smoothed by 0.1 eV, has 6 peaks, of which the lowest in energy and the most prominent are 0.39 at 4.1 eV, 1.2 at 6.3 eV, 2.6 at 9.2 eV and 2.1 at 10.1 eV.", "The shift exceeds the gap that it corrects, so the strength of the absorption near the edge is uncertain. Where that absorption is strong, the index is uncertain too, even at long wavelengths. In a magnet one shift for all transitions is crude, and those within an ion's own shell, which colour many such crystals, are missing. Local fields, which are strong in a molecule or a molecular ion, would lower the index most along its bonds, and can halve the birefringence, though they hardly changed a carbonate's.", "The remaining notes are on the crystal's structure and ground state.", "Its volume ends 7% smaller than in the measured structure from which it began. The calculation leaves out thermal and zero-point expansion."]}, "run_times": {"this_property": ["HSE06 single point with band energies (52 atoms, 18 k-points, bands at 6 k-points, spin-polarised): 2.2 min on 32 vCPUs (Intel Xeon).", "r²SCAN+rVV10 single point with independent-particle optics (52 atoms, 90 k-points, 230 bands, k·p interpolation between the k-points, spin-polarised): 3.6 min on 16 vCPUs (AMD EPYC).", "r²SCAN+rVV10 single point with independent-particle optics (52 atoms, 90 k-points, 1 k-point for the optics, 68 empty bands, spin-polarised): 3.3 min on 16 vCPUs (AMD EPYC).", "Together these used 3.0 vCPU-hours."]}}